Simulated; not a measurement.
{"formula": "Ta2N", "space_group": "P-31m", "property": "dilute substitutional solute", "of": {"solute": "In"}, "method": {"name": "r²SCAN supercell, relaxed in a fixed cell and corrected for its strain", "program": "dft", "known_error": "In pure non-magnetic metals, plain r²SCAN missed 22 measured heats of solution by 0.13 eV on average and up to 0.5, 32 changes of volume by 0.6 Å³ and up to 3.8, with transition metals' the worst, and 18 bindings with a vacancy by 0.07 eV and up to 0.2, and all three heats at saturation were 0.3 to 0.7 eV too high; no compound was checked."}, "notes": ["One atom of In took the place of one of Ta or N in a supercell of 72 atoms that repeats every 9.9 Å, and the atoms were relaxed in the fixed cell. Each of three unlike sites was calculated.", "No site between the atoms was calculated. Each relaxation kept its starting symmetry, so a lower form with less would have been missed. Zero-point motion and the entropy of vibrations are left out.", "An element's sites are numbered in the order in which the structure lists them.", "The values leave out spin–orbit coupling."], "structure": {"cell": {"a": 5.292, "c": 4.928}, "sites": [["Ta", "6k", 0.3333, 0, 0.2466], ["N", "1a", 0, 0, 0], ["N", "2d", "1/3", "2/3", 0.5]], "relaxed_in": "r²SCAN", "starting_structure": "a calculated one from the Materials Project"}, "values": {"replaces": "Ta", "heat_of_solution_from_its_element_eV": 2.85, "chemical_potential_of_the_replaced_atom_for_that_heat_from_its_element_eV": -0.39, "heat_of_solution_at_saturation_eV": 2.85, "change_of_volume_Å3_per_solute_atom": 4.2}, "ground_state": {"method": "r²SCAN", "program": "dft", "energy_above_hull_meV_per_atom": 0, "magnetic_order": "none"}, "notes_on_the_results": {"notes": ["Its heat of solution on Ta is 2.85 eV, counted from tetragonal In (space group I4/mmm). That is for the growth of the host that favours the solute most, with a chemical potential, counted from the element at 0 K, of −0.39 eV for Ta, in equilibrium with solid TaN from the Materials Project. It would be 7.37 eV on N2 and 8.73 eV on N1, in the growth that favours each. None of the compounds of In that were calculated would form first in that growth, so the heat at saturation is the same. The higher that is, the less dissolves.", "Relaxing moves the nearest atoms: 3 N by 0.18 Å outwards on average. By the cell's stress and the host's bulk modulus, each atom of In would swell the crystal by 4.2 Å³, or 32% of a mean atom's volume. For the fixed cell's strain, 0.01 eV has been taken off its energy there. No moment was put on the solute."]}, "run_times": {"this_property": ["Choice of a supercell: 2 s on 16 vCPUs (Intel Xeon).", "r²SCAN single point, 3 runs (9 atoms, 1,200 k-points): 18 to 19 s each on 4 vCPUs (AMD EPYC), summing to 55 s.", "r²SCAN single point, 6 runs (72 atoms): from 54 s (3×3×3 k-mesh, spin-polarised) to 3.9 min (150 k-points) on 16 vCPUs, summing to 10 min.", "r²SCAN relaxation in a fixed cell, 6 runs (72 atoms, 3×3×3 k-mesh): from 31 s (5 steps) to 96 s (6 steps) on 16 vCPUs, summing to 6.3 min.", "Together these used 4.5 vCPU-hours.", "Its runs, timed or not, include those on the perfect crystal, but not any shared ones behind its elements' energies and its competing phases."]}}